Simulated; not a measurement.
{"formula": "C16H22O2", "space_group": "P-1", "property": "band gap", "method": {"name": "HSE06, without phonons or spin–orbit coupling, but for the values that name the coupling", "program": "dft", "known_error": "In our tests on crystals of molecules or rare-gas atoms, HSE06's gap was 2 to 4.6 eV narrower than our G₀W₀'s and 3.8 narrower than one measured band gap, though 0.3 above one edge of absorption."}, "notes": ["Coordinates of k are in the reciprocal axes of the conventional cell."], "structure": {"cell": {"a": 7.568, "b": 8.437, "c": 10.444, "alpha": 86.79, "beta": 85.58, "gamma": 82.63}, "sites": [["C", "2i", 0.0012, 0.2469, 0.3135], ["C", "2i", 0.0285, 0.1325, 0.4289], ["C", "2i", 0.0913, 0.9678, 0.6057], ["C", "2i", 0.1263, 0.109, 0.5376], ["C", "2i", 0.1417, 0.8607, 0.7239], ["C", "2i", 0.1515, 0.5899, 0.0971], ["C", "2i", 0.2454, 0.2243, 0.5759], ["C", "2i", 0.2649, 0.7237, 0.1336], ["C", "2i", 0.2833, 0.7338, 0.277], ["C", "2i", 0.2985, 0.2269, 0.96], ["C", "2i", 0.329, 0.7709, 0.72], ["C", "2i", 0.3258, 0.5049, 0.0395], ["C", "2i", 0.3604, 0.5791, 0.3447], ["C", "2i", 0.3977, 0.3643, 0.9805], ["C", "2i", 0.4225, 0.6307, 0.0586], ["C", "2i", 0.4768, 0.8749, 0.7282], ["H", "2i", -0.0086, 1.0001, 0.8495], ["H", "2i", 0.0515, 0.6288, 0.6675], ["H", "2i", 0.058, 0.6357, 0.0252], ["H", "2i", 0.1156, 0.2459, 0.2429], ["H", "2i", 0.0791, 0.5301, 0.1764], ["H", "2i", 0.176, 0.3464, 0.5734], ["H", "2i", 0.151, 0.7758, 0.3211], ["H", "2i", 0.1869, 0.8839, -0.0035], ["H", "2i", 0.1977, 0.2095, 0.0382], ["H", "2i", 0.2884, 0.1948, 0.6725], ["H", "2i", 0.2286, 0.2447, 0.8715], ["H", "2i", 0.2856, 0.48, 0.3296], ["H", "2i", 0.3326, 0.6801, 0.7995], ["H", "2i", 0.3649, 0.2255, 0.5101], ["H", "2i", 0.35, 0.7065, 0.6309], ["H", "2i", 0.367, 0.8281, 0.2882], ["H", "2i", 0.3892, 0.116, 0.9532], ["H", "2i", 0.357, 0.5929, 0.4482], ["H", "2i", 0.4574, 0.9428, 0.8151], ["H", "2i", 0.3939, 0.1987, 0.2694], ["H", "2i", 0.4838, 0.9594, 0.6453], ["H", "2i", 0.4989, 0.5443, 0.3101], ["O", "2i", 0.1074, 0.9322, 0.8442], ["O", "2i", 0.207, 0.8824, 0.0884]], "relaxed_in": "r²SCAN+rVV10", "starting_structure": "a measured one from the Crystallography Open Database"}, "values": {"band_gap_eV": 5.16, "gap_type": "direct", "valence_top_at": "zone-boundary point k = (0.5, 0, 0.5)", "conduction_bottom_at": "zone-boundary point k = (0.5, 0, 0.5)", "least_direct_gap_eV": 5.16, "band_gap_with_spin_orbit_eV": 5.16}, "ground_state": {"method": "r²SCAN+rVV10", "program": "dft", "energy_above_hull_meV_per_atom": 155, "band_gap_eV": 4.38, "magnetic_order": "none"}, "notes_on_the_results": {"notes": ["The valence bands are as high at a point near k = (0.18, −0.16, 0.22), to within 0.01 eV.", "Spin–orbit coupling doesn't change the gap in r²SCAN on this structure, and so is taken not to change HSE06's.", "The remaining notes are on the crystal's structure and ground state.", "Its volume ends 6% smaller than in the measured structure from which it began. The calculation leaves out thermal and zero-point expansion."]}, "run_times": {"this_property": ["HSE06 single point with band energies (80 atoms, 12 k-points, bands at 8 k-points): 38 s on 32 vCPUs (Intel Xeon).", "r²SCAN single point, 2 runs (80 atoms): 14 s (18 k-points) and 39 s (60 k-points) on 16 vCPUs (Intel Xeon).", "r²SCAN single point with band energies, 2 runs (80 atoms, 18 k-points): 18 s (bands at 40 k-points) and 43 s (bands at 95 k-points) on 16 vCPUs (Intel Xeon).", "r²SCAN+SOC single point with band energies (80 atoms, 18 k-points, with a search for the band edges over many further k-points): 61 s on 16 vCPUs (Intel Xeon).", "Together these used 67 vCPU-minutes.", "Of these, the runs added for a study of the band edges with spin–orbit coupling (methods run: r²SCAN, r²SCAN+SOC) used 47 vCPU-minutes.", "A calculation may also rest on runs that weren't added for it."]}}